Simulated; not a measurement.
{"formula": "SrMnF6", "space_group": "R-3m", "property": "surface energy and band edges", "of": {"face": "(1 0 -1 0)", "termination": "F, with 2 F at 0.72 Å and SrMn at 1.44 Å beneath it as cut"}, "method": {"name": "r²SCAN+U (U = 1.7 eV on Mn) on a slab, with HSE06 for the band edges that are marked so", "program": "dft", "known_error": "Magnets with a gap are untested, and on ten faces of other crystals ionisation energies were on average 0.8 eV too low in r²SCAN and 0.4 eV off in HSE06, and up to 1.7 and 1.1 too low. No slab in those tests had a U."}, "notes": ["The slab was started in the crystal's magnetic order, and no other was tried at the face.", "The band edges are the crystal's own, and leave out the face's states in the gap.", "The moments are sizes, for each element's outermost atoms, however deep those lie. Each is within a sphere whose radius is about 0.4 of its atom's shortest bond, so a change in that bond at the face changes the value by that alone.", "The cut isn't flat, but goes round some atoms.", "The cut breaks 16.6 Sr–F (2.67 Å) bonds per nm², for the two new faces together.", "With a U, the d or f electrons at a face may have several states, and no other was sought.", "The slab is bare and stoichiometric. A learned potential (PET-OMat) chose its cut and starting positions, from which r²SCAN+U relaxed it, with its middle held. A reconstruction may have been missed.", "The remaining notes are on the crystal's structure and ground state.", "In our tests on five chlorides and bromides, the gap in r²SCAN with a U was up to 1.5 eV too narrow. We have tested no fluoride, whose gap may be several eV too narrow.", "r²SCAN+U can choose the wrong magnetic order, or give one to a crystal that really has none."], "caution": "The crystal's structure or ground state is in some doubt; see the notes after the results.", "values": {"surface_energy_J_per_m2": 0.34, "ionisation_energy_eV": 9.77, "electron_affinity_eV": 6.18, "ionisation_energy_hse06_eV": 10.98, "electron_affinity_hse06_eV": 5.8, "gap_at_face_eV": 3.17, "filled_surface_states_above_valence_top_eV": 0.42, "tensile_surface_stress_averaged_over_directions_N_per_m": 1.0, "outer_atoms_move_out_from_slab_middle_A": {"F": -0.04}, "moment_within_spheres_of_topmost_atoms_μB": {"Mn": 2.49}, "their_moment_within_spheres_in_the_crystal_μB": {"Mn": 2.49}}, "structure": {"cell": {"a": 7.116, "c": 6.776}, "sites": [["Sr", "3a", 0, 0, 0], ["Mn", "3b", 0, 0, 0.5], ["F", "18h", 0.1168, 0.8832, 0.6614]], "relaxed_in": "r²SCAN+U (U = 1.7 eV on Mn)", "starting_structure": "a calculated one from the Materials Cloud three-dimensional crystals database, as copied in the data set Massive Atomic Diversity", "slab": {"atoms": 64, "thickness_A": 16.4, "surface_cell": {"a": 6.78, "b": 7.12, "gamma": 90.0}}}, "ground_state": {"method": "r²SCAN+U", "program": "dft", "energy_above_hull_meV_per_atom": 0, "magnetic_order": "ferromagnetic", "kind_of_order_is_decided_in_this_method": false}, "notes_on_the_results": {"notes": ["The remaining notes are on the crystal's structure and ground state.", "The magnetic order is undecided, since the lowest states are too close to rank with confidence.", "The gap depends on the order: in r²SCAN+U and on the same k-points, another state, with opposed spins and no net moment, has a gap that is 0.13 eV wider."]}, "run_times": {"this_property": ["The learned potential PET-OMat, first guess at the structure, which DFT may not use (8 atoms): 20 s on 4 vCPUs (Intel Xeon).", "The learned potential PET-OMat, screening and relaxations of candidate slabs, 3 runs (at most 96 atoms): from 71 s (1 face) to 7.0 min (13 faces) on 16 vCPUs (AMD EPYC), summing to 9.4 min.", "r²SCAN+U relaxation in a fixed cell, 6 runs (spin-polarised, cell with vacuum): from 24 s (24 atoms, 12 k-points, 5 steps) to 58 s (64 atoms, 9 k-points, 5 steps) on 16 vCPUs (AMD EPYC), summing to 3.8 min.", "r²SCAN+U single point, 7 runs (spin-polarised, cell with vacuum): from 19 s (40 atoms, 4 k-points) to 39 s (40 atoms, 20 k-points) on 16 vCPUs (AMD EPYC), summing to 3.3 min.", "r²SCAN+U single point, 5 runs (spin-polarised): from 11 s (8 atoms, 108 k-points) to 41 s (32 atoms, 6 k-points, cell with vacuum) on 4 vCPUs (AMD EPYC), summing to 1.8 min.", "r²SCAN+U single point with band energies, 3 runs (spin-polarised, cell with vacuum): from 66 s (40 atoms, 20 k-points, bands at 29 k-points) to 79 s (64 atoms, 9 k-points, bands at 16 k-points) on 16 vCPUs (AMD EPYC), summing to 3.5 min.", "r²SCAN+U single point with band energies, 2 runs (8 atoms, bands at 1 k-point, spin-polarised): 7 s (54 k-points) and 7 s (108 k-points) on 4 vCPUs (AMD EPYC).", "HSE06 single point with band energies (8 atoms, 54 k-points, bands at 4 k-points, spin-polarised): 18 s on 16 vCPUs (AMD EPYC).", "HSE06 single point, 3 runs (spin-polarised, cell with vacuum): from 5.5 min (24 atoms, 6 k-points) to 24 min (40 atoms, 4 k-points) on 16 vCPUs (AMD EPYC), summing to 40 min.", "Together these used 16 vCPU-hours.", "These runs were for 3 cuts of its faces together."]}}